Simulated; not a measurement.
{"formula": "Au(BF4)F", "space_group": "P4/n", "property": "infrared spectrum", "method": {"name": "r²SCAN, from the harmonic vibrations at Γ and the Born charges, with those charges from Berry phases, and with the electronic permittivity in HSE06", "program": "dft", "known_error": "In our tests of r²SCAN on 200 measured infrared and Raman lines of 41 crystals, half of the frequencies were within 1.6% and nine in ten within 7%, soft ones worst, but no intensity was compared with a measurement; none of those tests was on a magnet."}, "notes": ["In our tests HSE06's electronic permittivity was 5% below the measured one in MnO, and 7 to 25% below PBEsol+U's in four oxides.", "By symmetry, the optical modes are 5Ag + 4Bg + 6Eg, seen in Raman spectra alone; 5Au + 5Eu, seen in infrared spectra alone; and 3Bu, seen in neither.", "Only a few kinds of bond are examined in naming a mode's motion, so it may also stretch others.", "The magnetic order has less symmetry than the atoms, and the modes are averaged over its domains, so any splitting that it causes is left out.", "The lines are at their harmonic, transverse frequencies. Stability away from Γ wasn't calculated. Intensities are areas, averaged over directions and for a mole of the formula as it's written. A relative one has the largest as 100, and is null where symmetry forbids the line. Brackets give the direction of the field that is absorbed. Only the main shares of the kinetic energy are given.", "The values leave out spin–orbit coupling.", "The remaining notes are on the crystal's structure and ground state.", "With spin–orbit coupling a gap in r²SCAN is usually too narrow, so it needn't be nearer the real one than the gap without.", "r²SCAN can choose the wrong magnetic order, or give one to a crystal that really has none."], "caution": "The crystal's structure or ground state is in some doubt; see the notes after the results.", "values": {"infrared_active_lines": 10, "strongest_line_cm-1": 1016, "its_intensity_km_per_mol": 1924, "total_intensity_km_per_mol": 3226, "highest_polar_longitudinal_frequency_cm-1": 1129, "lines": [{"frequency_cm-1": 29, "symmetry": "Eg", "relative_intensity": null, "raman_active": true, "kinetic_energy": "Au 74%, F 23%"}, {"frequency_cm-1": 30, "symmetry": "Ag", "relative_intensity": null, "raman_active": true, "kinetic_energy": "Au 91%"}, {"frequency_cm-1": 54, "symmetry": "Au (∥ c)", "relative_intensity": 0, "raman_active": false, "kinetic_energy": "F 64%, Au 26%", "motion": "shifts BF₄ groups"}, {"frequency_cm-1": 58, "symmetry": "Bg", "relative_intensity": null, "raman_active": true, "kinetic_energy": "F 87%", "motion": "shifts BF₄ groups"}, {"frequency_cm-1": 64, "symmetry": "Bu", "relative_intensity": null, "raman_active": false, "kinetic_energy": "F 100%", "motion": "turns BF₄ groups"}, {"frequency_cm-1": 71, "symmetry": "Eu (⊥ c)", "relative_intensity": 2, "raman_active": false, "kinetic_energy": "F 83%"}, {"frequency_cm-1": 104, "symmetry": "Eg", "relative_intensity": null, "raman_active": true, "kinetic_energy": "F 89%", "motion": "turns BF₄ groups"}, {"frequency_cm-1": 151, "symmetry": "Ag", "relative_intensity": null, "raman_active": true, "kinetic_energy": "F 100%", "motion": "turns BF₄ groups"}, {"frequency_cm-1": 157, "symmetry": "Eg", "relative_intensity": null, "raman_active": true, "kinetic_energy": "F 95%"}, {"frequency_cm-1": 157, "symmetry": "Eu (⊥ c)", "relative_intensity": 3, "raman_active": false, "kinetic_energy": "F 89%"}, {"frequency_cm-1": 177, "symmetry": "Eu (⊥ c)", "relative_intensity": 5, "raman_active": false, "kinetic_energy": "F 86%", "motion": "stretches Au–F"}, {"frequency_cm-1": 184, "symmetry": "Eg", "relative_intensity": null, "raman_active": true, "kinetic_energy": "F 82%", "motion": "stretches Au–F"}, {"frequency_cm-1": 343, "symmetry": "Bg", "relative_intensity": null, "raman_active": true, "kinetic_energy": "F 99%", "motion": "bends BF₄ groups"}, {"frequency_cm-1": 347, "symmetry": "Bu", "relative_intensity": null, "raman_active": false, "kinetic_energy": "F 100%", "motion": "bends BF₄ groups"}, {"frequency_cm-1": 362, "symmetry": "Ag", "relative_intensity": null, "raman_active": true, "kinetic_energy": "F 100%", "motion": "bends BF₄ groups"}, {"frequency_cm-1": 379, "symmetry": "Au (∥ c)", "relative_intensity": 0, "raman_active": false, "kinetic_energy": "F 99%", "motion": "bends BF₄ groups"}, {"frequency_cm-1": 486, "symmetry": "Bg", "relative_intensity": null, "raman_active": true, "kinetic_energy": "F 94%", "motion": "bends BF₄ groups"}, {"frequency_cm-1": 514, "symmetry": "Au (∥ c)", "relative_intensity": 0, "raman_active": false, "kinetic_energy": "F 92%", "motion": "bends BF₄ groups"}, {"frequency_cm-1": 518, "symmetry": "Eg", "relative_intensity": null, "raman_active": true, "kinetic_energy": "F 93%", "motion": "bends BF₄ groups"}, {"frequency_cm-1": 520, "symmetry": "Eu (⊥ c)", "relative_intensity": 1, "raman_active": false, "kinetic_energy": "F 92%", "motion": "bends BF₄ groups"}, {"frequency_cm-1": 560, "symmetry": "Au (∥ c)", "relative_intensity": 30, "raman_active": false, "kinetic_energy": "F 92%", "motion": "stretches Au–F"}, {"frequency_cm-1": 560, "symmetry": "Ag", "relative_intensity": null, "raman_active": true, "kinetic_energy": "F 92%", "motion": "stretches Au–F"}, {"frequency_cm-1": 761, "symmetry": "Bu", "relative_intensity": null, "raman_active": false, "kinetic_energy": "F 100%", "motion": "stretches B–F symmetrically"}, {"frequency_cm-1": 769, "symmetry": "Ag", "relative_intensity": null, "raman_active": true, "kinetic_energy": "F 100%", "motion": "stretches B–F symmetrically"}, {"frequency_cm-1": 948, "symmetry": "Bg", "relative_intensity": null, "raman_active": true, "kinetic_energy": "B 80%, F 20%", "motion": "stretches B–F antisymmetrically"}, {"frequency_cm-1": 1015, "symmetry": "Au (∥ c)", "relative_intensity": 26, "raman_active": false, "kinetic_energy": "B 78%, F 22%", "motion": "stretches B–F antisymmetrically"}, {"frequency_cm-1": 1016, "symmetry": "Eu (⊥ c)", "relative_intensity": 100, "raman_active": false, "kinetic_energy": "B 81%, F 19%", "motion": "stretches B–F antisymmetrically"}, {"frequency_cm-1": 1051, "symmetry": "Eg", "relative_intensity": null, "raman_active": true, "kinetic_energy": "B 81%, F 19%", "motion": "stretches B–F antisymmetrically"}]}, "structure": {"origin_choice": 2, "cell": {"a": 6.693, "c": 4.079}, "sites": [["Au", "2c", 0.25, 0.25, 0.1644], ["B", "2a", 0.25, 0.75, 0], ["F", "2c", 0.25, 0.25, 0.6645], ["F", "8g", 0.1017, 0.6628, 0.8034]], "relaxed_in": "r²SCAN", "starting_structure": "a guess, made by putting other elements into another crystal's structure, and relaxing or resizing it with learned potentials"}, "ground_state": {"method": "r²SCAN", "program": "dft", "energy_above_hull_meV_per_atom": 34, "magnetic_order": "antiferromagnetic"}, "notes_on_the_results": {"notes": ["The Born charges, as means over directions and each element's atoms, are 2.69 for Au, 2.53 for B and −1.04 for F. A line's dipole needn't follow from the mean Born charges, since their principal values run from 2.18 to 3.71 for Au and from −3.12 to −0.36 for F.", "The remaining notes are on the crystal's structure and ground state.", "Without a U, the gap in r²SCAN of a compound with moments on an open d shell can be several times too narrow."]}, "run_times": {"this_property": ["r²SCAN finite-difference Γ-point phonons with their ground state, 2 runs (28 atoms, spin-polarised): 7.3 min (4×4×4 k-mesh) and 27 min (256 k-points) on 16 vCPUs (AMD EPYC).", "r²SCAN single point with Berry-phase polarisation, 22 runs (28 atoms, 5×5×5 k-mesh, spin-polarised): 19 to 72 s each on 16 vCPUs (AMD EPYC), summing to 21 min.", "HSE06 single point (28 atoms, 3×3×3 k-mesh, spin-polarised): 80 s on 16 vCPUs (AMD EPYC).", "HSE06 DFPT permittivity and Born charges with their ground state (28 atoms, 3×3×3 k-mesh, further k-points of its own for the field's response, spin-polarised): 8.9 min on 32 vCPUs (AMD EPYC).", "Together these used 20 vCPU-hours."]}}